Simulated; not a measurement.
{"material": "ZnO with S on 4.17% of the anion sites, stress-free", "wanted": "its permittivity, stiffness and piezoelectric constants", "series": ["ZnO with n S on anion sites, in a cell of 48 formula units, stress-free: the number n changes"], "method": "Plane-wave PAW DFT in our DFT code, at 0 K, in a neutral periodic cell of 48 formula units, Zn48O46S2, with a smooth cutoff centred at 570 eV (510 in HSE06). Structures were searched with the learned potential PET-MAD, and relaxed on the forces of r²SCAN+rVV10. Vacancies and guest anions are on the lowest sites that a search of the stress-free phase found. The cell's a and c are relaxed, and it keeps its hexagonal shape. Values in r²SCAN, PBEsol, LDA and HSE06 are each relaxed again in that functional, on its own lattice. Gaps are between the last filled and the first empty level on four k-points that include Γ, after a search for lower electronic states. Optical permittivities and Born charges are by perturbation theory, on k-points that our DFT code refines. The ions' harmonic response, the stiffness and the Berry phases are by finite differences on a shifted 2×2×2 k-mesh, and in HSE06 on those four points.", "definitions": "Permittivities are relative and at fixed strain, stiffnesses are at fixed field, and piezoelectric constants are the proper ones. All are those of one domain, with no part from moving walls, hopping defects or a change of phase. Axis 3 is c, from a cation to the anion that it bonds along c, and the tensors are averaged about it. d33f = e33/C33 and e31f = e31 − e33·C13/C33 are a clamped film's, kt² = e33²/(e33² + ε₀·ε33·C33), and the sound speed is the longitudinal one at open circuit. The effective polar frequency is that at which one vibration with all the Born charges' strength would give the ions' part of the permittivity. The shifts are means along axis 3, for a field or a strain along it, and linearity is tested only there. Coordinations are Hoppe's effective ones.", "known_errors": ["Mean errors of r²SCAN+rVV10 against measurements at room temperature, with marks that were set beforehand: undoped wurtzites' stiffness, 5% on 15 values (mark 10%); undoped wurtzites' piezoelectric constants, 17% on 6 values (mark 20%); undoped wurtzites' static permittivity, 8% on 5 values (mark 15%); d33 in wurtzite alloys other than AlScN, 57% on 4 values (mark 30%), which misses; their gain in d33, 37% on 6 changes with doping (mark 50%); wurtzites' optical permittivity, 12% on 11 values (mark 10%) and 37% on 5 changes with doping (mark 50%), which misses.", "For ZnO and its alloys alone, the sizes were off by these amounts: static permittivity +12 to +18% (2 values); constants e +9 to +43% (3 values); constants d +71 to +122% (2 values); stiffness −19 to +14% (5 values); optical permittivity +13 to +20% (7 values).", "Most alloys' measured values are films' or resonators', and laboratories differ by up to about half, so that error may not all be the method's. Strained films, GaN's piezoelectric constants and hosts other than AlN, GaN and ZnO weren't checked against measurements.", "Against denser k-meshes, in three alloys, the semilocal permittivities, stiffnesses and e33 moved by 0.2% at most, and the shears' e by under 2%.", "In 8 polar cells VASP, along our DFT code's patterns of shifts, differed on average by 12.6% in the ions' part of ε33, 1.2% in e33 and 0.3% in C33.", "In 12 nitride alloys, the standard deviation between two or three quasi-random arrangements was 0 to 8% in e33, 1 to 12% in d33f and 0 to 5% in ε33."], "phases": {"wurtzite": {"static_permittivity_33": {"r²SCAN+rVV10": 9.72, "r²SCAN": 9.85, "PBEsol": 11.03, "LDA": 10.32, "HSE06": 9.28}, "static_permittivity_11": {"r²SCAN+rVV10": 8.85, "r²SCAN": 8.94, "PBEsol": 10.09, "LDA": 9.48, "HSE06": 8.3}, "optical_permittivity_33": {"r²SCAN+rVV10": 4.56, "r²SCAN": 4.51, "PBEsol": 5.41, "LDA": 5.23, "HSE06": 3.91}, "optical_permittivity_11": {"r²SCAN+rVV10": 4.45, "r²SCAN": 4.4, "PBEsol": 5.31, "LDA": 5.12, "HSE06": 3.82}, "e33_C_per_m2": {"r²SCAN+rVV10": 1.3, "r²SCAN": 1.23, "PBEsol": 1.22, "LDA": 1.29, "HSE06": 1.13}, "e31_C_per_m2": {"r²SCAN+rVV10": -0.64, "r²SCAN": -0.61, "PBEsol": -0.62, "LDA": -0.66, "HSE06": -0.54}, "e15_C_per_m2": {"r²SCAN+rVV10": -0.51, "r²SCAN": -0.48, "PBEsol": -0.48, "LDA": -0.51, "HSE06": -0.42}, "d33_pm_per_V": {"r²SCAN+rVV10": 12.2, "r²SCAN": 11.2, "PBEsol": 11.5, "LDA": 11.4, "HSE06": 9.6}, "d31_pm_per_V": {"r²SCAN+rVV10": -6.1, "r²SCAN": -5.6, "PBEsol": -5.8, "LDA": -5.8, "HSE06": -4.7}, "d15_pm_per_V": {"r²SCAN+rVV10": -14.1, "r²SCAN": -12.8, "PBEsol": -13.4, "LDA": -13.7, "HSE06": -10.0}, "d33f_pm_per_V": {"r²SCAN+rVV10": 5.9, "r²SCAN": 5.65, "PBEsol": 5.73, "LDA": 5.51, "HSE06": 5.27}, "e31f_C_per_m2": {"r²SCAN+rVV10": -1.31, "r²SCAN": -1.22, "PBEsol": -1.22, "LDA": -1.31, "HSE06": -1.07}, "thickness_coupling_kt2_percent": {"r²SCAN+rVV10": 8.2, "r²SCAN": 7.4, "PBEsol": 6.7, "LDA": 7.2, "HSE06": 6.8}, "C33_GPa": {"r²SCAN+rVV10": 220, "r²SCAN": 218, "PBEsol": 213, "LDA": 234, "HSE06": 215}, "C11_GPa": {"r²SCAN+rVV10": 205, "r²SCAN": 204, "PBEsol": 197, "LDA": 215, "HSE06": 206}, "C12_GPa": {"r²SCAN+rVV10": 128, "r²SCAN": 123, "PBEsol": 119, "LDA": 133, "HSE06": 116}, "C13_GPa": {"r²SCAN+rVV10": 114, "r²SCAN": 108, "PBEsol": 106, "LDA": 119, "HSE06": 101}, "C44_GPa": {"r²SCAN+rVV10": 36, "r²SCAN": 38, "PBEsol": 36, "LDA": 37, "HSE06": 42}, "sound_speed_along_c_km_per_s": {"r²SCAN+rVV10": 6.48, "r²SCAN": 6.46, "PBEsol": 6.34, "LDA": 6.55, "HSE06": 6.43}, "gap_eV": {"r²SCAN+rVV10": 1.23, "r²SCAN": 1.27, "PBEsol": 0.73, "LDA": 0.82, "HSE06": 2.43}, "lattice_constants_A": {"r²SCAN+rVV10": [3.247, 5.235], "r²SCAN": [3.257, 5.251], "PBEsol": [3.25, 5.251], "LDA": [3.209, 5.19], "HSE06": [3.272, 5.26]}, "what_explains_them_in_r²SCAN+rVV10": {"c_over_a": 1.612, "mean_u": 0.3793, "least_and_most_buckling_of_a_column_A": [0.32, 0.66], "volume_per_cation_site_A3": 23.9, "density_g_per_cm3": 5.7, "by_element": {"Zn": {"coordination": 3.9, "bond_A": 1.974, "bader_charge_e": 1.28, "born_charge_11_33_e": [2.09, 2.15], "shift_against_O_pm_per_MV_per_cm": 0.32, "shift_against_O_pm_per_percent_of_strain": 1.36}, "O": {"coordination": 4.0, "bond_A": 1.97, "bader_charge_e": -1.29, "born_charge_11_33_e": [-2.11, -2.16]}, "S": {"coordination": 4.1, "bond_A": 2.269, "bader_charge_e": -1.01, "born_charge_11_33_e": [-1.47, -1.86], "shift_against_O_pm_per_MV_per_cm": 0.08, "shift_against_O_pm_per_percent_of_strain": -0.21}}, "vacancies'_and_guest_anions'_sites": [{"what": "S", "bonded_sites": ["Zn", "Zn", "Zn", "Zn"]}, {"what": "S", "bonded_sites": ["Zn", "Zn", "Zn", "Zn"]}], "effective_polar_frequency_11_33_per_cm": [397, 377], "ions'_part_of_the_permittivity_33": {"linear": 5.17, "between fields of ±1 MV/cm": 5.17}, "with_the_ions_clamped": {"e33_C_per_m2": -0.67, "C33_GPa": 307}, "ions'_part_of_e33_C_per_m2": {"linear": 1.97, "between strains of ±0.5%": 1.97}}}}, "changes": {"from": "ZnO, stress-free", "the wurtzite phase's static permittivity along c": {"r²SCAN+rVV10": 0.2, "r²SCAN": 0.2, "PBEsol": 0.17, "LDA": 0.21, "HSE06": 0.24, "methods_agree_on_the_sign": "yes"}, "the wurtzite phase's e33, in C/m²": {"r²SCAN+rVV10": -0.03, "r²SCAN": -0.03, "PBEsol": -0.03, "LDA": -0.03, "HSE06": -0.03, "methods_agree_on_the_sign": "yes"}, "the wurtzite phase's d33 with its plane clamped, in pm/V": {"r²SCAN+rVV10": -0.05, "r²SCAN": -0.06, "PBEsol": -0.02, "LDA": 0.0, "HSE06": -0.03, "methods_agree_on_the_sign": "too close to tell"}, "the wurtzite phase's thickness coupling kt², in %": {"r²SCAN+rVV10": -0.4, "r²SCAN": -0.4, "PBEsol": -0.2, "LDA": -0.3, "HSE06": -0.3, "methods_agree_on_the_sign": "yes"}, "the wurtzite phase's C33, in GPa": {"r²SCAN+rVV10": -3, "r²SCAN": -3, "PBEsol": -4, "LDA": -5, "HSE06": -4, "methods_agree_on_the_sign": "yes"}}, "r²SCAN+rVV10_structure_of_the_wurtzite_phase": {"cell_A": [[9.742, 0.0, 0.0], [0.0, 11.249, 0.0], [0.0, 0.0, 10.47]], "fractional_positions": {"Zn": "0.0007 0.0007 0.0012; 0.1667 0.2479 0.0012; 0.9987 0.1668 0.2507; 0.1667 0.4119 0.2516; 0.0007 0.0007 0.5012; 0.1667 0.2479 0.5012; 0.9987 0.1668 0.7507; 0.1667 0.4119 0.7516; 0.0021 0.4990 0.0016; 0.1667 0.7504 0.0022; 0.0053 0.6622 0.2530; 0.1667 0.9157 0.2534; 0.0021 0.4990 0.5016; 0.1667 0.7504 0.5022; 0.0053 0.6622 0.7530; 0.1667 0.9157 0.7534; 0.3326 0.0007 0.0012; 0.4983 0.2528 0.0009; 0.3346 0.1668 0.2507; 0.4977 0.4237 0.2521; 0.3326 0.0007 0.5012; 0.4983 0.2528 0.5009; 0.3346 0.1668 0.7507; 0.4977 0.4237 0.7521; 0.3313 0.4990 0.0016; 0.4987 0.7473 0.0013; 0.3281 0.6622 0.2530; 0.4779 0.9037 0.2509; 0.3313 0.4990 0.5016; 0.4987 0.7473 0.5013; 0.3281 0.6622 0.7530; 0.4779 0.9037 0.7509; 0.6667 0.0007 0.9648; 0.8350 0.2528 0.0009; 0.6667 0.1926 0.2506; 0.8356 0.4237 0.2521; 0.6667 0.0007 0.4648; 0.8350 0.2528 0.5009; 0.6667 0.1926 0.7507; 0.8356 0.4237 0.7521; 0.6667 0.5009 0.0016; 0.8346 0.7473 0.0013; 0.6667 0.6676 0.2514; 0.8554 0.9037 0.2509; 0.6667 0.5009 0.5016; 0.8346 0.7473 0.5013; 0.6667 0.6676 0.7514; 0.8554 0.9037 0.7509", "O": "0.0067 0.0013 0.1893; 0.1667 0.2474 0.1900; 0.9990 0.1666 0.4401; 0.1667 0.4142 0.4406; 0.0067 0.0013 0.6893; 0.1667 0.2474 0.6900; 0.9990 0.1666 0.9401; 0.1667 0.4141 0.9406; 0.0044 0.4987 0.1901; 0.1667 0.7504 0.1913; 0.0022 0.6651 0.4413; 0.1667 0.9161 0.4414; 0.0044 0.4987 0.6901; 0.1667 0.7504 0.6913; 0.0022 0.6651 0.9413; 0.1667 0.9161 0.9414; 0.3266 0.0013 0.1893; 0.4938 0.2591 0.1894; 0.3343 0.1666 0.4401; 0.4995 0.4197 0.4408; 0.3266 0.0013 0.6893; 0.4938 0.2591 0.6894; 0.3343 0.1666 0.9401; 0.4995 0.4197 0.9408; 0.3290 0.4987 0.1901; 0.4950 0.7406 0.1898; 0.3311 0.6651 0.4413; 0.4926 0.9118 0.4374; 0.3290 0.4987 0.6901; 0.4950 0.7406 0.6898; 0.3311 0.6651 0.9413; 0.4926 0.9118 0.9374; 0.8395 0.2591 0.1894; 0.6667 0.1759 0.4372; 0.8338 0.4197 0.4408; 0.8395 0.2591 0.6894; 0.6667 0.1759 0.9372; 0.8338 0.4197 0.9408; 0.6667 0.5011 0.1907; 0.8383 0.7406 0.1898; 0.6667 0.6674 0.4405; 0.8408 0.9118 0.4374; 0.6667 0.5011 0.6907; 0.8383 0.7406 0.6898; 0.6667 0.6674 0.9405; 0.8408 0.9118 0.9374", "S": "0.6667 0.0014 0.1844; 0.6667 0.0014 0.6844"}}, "run_times": ["one phase's search with PET-MAD, and its r²SCAN+rVV10 relaxations in our DFT code, 2 runs (96 atoms): 354 to 840 s each on 8 vCPUs (Intel Xeon).", "r²SCAN+rVV10 relaxations and responses to fields and strains, for 1 phase, in our DFT code (96 atoms): 112 s on one H100.", "the phases relaxed again in r²SCAN, in our DFT code, with steps from PET-MAD (96 atoms): 57 s on 8 vCPUs (Intel Xeon).", "r²SCAN relaxations and responses to fields and strains, for 1 phase, in our DFT code (96 atoms): 78 s on one H100.", "the phases relaxed again in PBEsol, in our DFT code, with steps from PET-MAD (96 atoms): 45 s on 8 vCPUs (Intel Xeon).", "PBEsol relaxations and responses to fields and strains, for 1 phase, in our DFT code (96 atoms): 69 s on one H100.", "the phases relaxed again in LDA, in our DFT code, with steps from PET-MAD (96 atoms): 55 s on 8 vCPUs (Intel Xeon).", "LDA relaxations and responses to fields and strains, for 1 phase, in our DFT code (96 atoms): 63 s on one H100.", "HSE06 relaxations and responses to fields and strains, for 1 phase, in our DFT code (96 atoms): 207 s on one H100."]}